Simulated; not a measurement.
{"formula": "Zr5Fe2Pd", "space_group": "I4/mcm", "property": "relaxed structure and formation energy", "method": {"name": "r²SCAN", "program": "dft", "known_error": "On magnetic metals in our tests, it missed measured formation enthalpies by 0.08 eV per atom and volumes by 2% on average. Its competing phases and elements may have used any of our builds. Put on one zero, their energies agreed within 0.13 meV per atom in nine of ten, but about one magnetic run in fifty ended in another state."}, "notes": ["A learned potential took the relaxation's first steps, and DFT finished it. No distortion of lower symmetry was looked for, except any that an order of spins or orbitals brings, so the crystal may be unstable against one.", "The hull is built from a list of measured and predicted phases of these elements, in the same method. Most of those were relaxed by a learned potential and then loosely by DFT, which in a few left the potential's cell as it was.", "In our tests the cohesive energies of 22 transition metals missed by 0.4 eV per atom on average, and a compound carries its elements' errors in proportion.", "The states at the Fermi level are averaged over about 0.1 eV.", "A label such as Zr1 counts that element's sites, in the structure's order.", "The formation energy is relative to ω-Zr (lower in r²SCAN than its usual form), ferromagnetic bcc Fe and fcc Pd (ferromagnetic in r²SCAN, unlike the real metal; the moments lower that metal by about 10 meV per Pd atom).", "Our list of phases has no other structure of this formula, so none was compared.", "r²SCAN puts the magnetic metals Cr, Fe and Co too low in energy beside many of their compounds, so one that has been made can seem unstable, most of all where that element is among its competing phases. In our tests, the formation energies of CoSb, Co₂P, Zr₂Co, HfCo₂, FeGe, FeSi and Cr₃Si lay about 0.1 to 0.2 eV per atom above measured ones, but those of Pt's alloys with Cr or Fe (CrPt₃, FePt, FePt₃ and Fe₃Pt) lay about as far below.", "r²SCAN can give a metal moments that are too large, or that the real one lacks, and can choose the wrong order."], "values": {"formation_energy_eV_per_atom": -0.153, "energy_above_hull_meV_per_atom": 106, "cohesive_energy_eV_per_atom": 5.39, "band_gap_eV": 0.0, "states_at_fermi_level_per_eV_per_atom": 0.93, "unenhanced_sommerfeld_coefficient_mJ_per_K2_per_mol_of_atoms": 2.19, "density_g_per_cm3": 7.4, "volume_Å3_per_atom": 18.91, "magnetic_order": "antiferromagnetic", "kind_of_order_is_decided_in_this_method": true, "net_moment_μB_per_formula_unit": 0.0, "dimensions_of_bonding": 3, "is_polar": false, "nearest_neighbours_Å": {"Zr–Fe": 2.67, "Zr–Pd": 2.79}, "neighbours": {"Zr1": "2 Pd at 2.79 Å, 4 Fe at 2.87 Å and 8 Zr at 3.21 Å", "Zr2": "3 Fe (2 at 2.67 and 1 at 2.71 Å), 2 Pd at 3.03 Å and 7 Zr at 3.09 to 3.31 Å", "Fe": "8 Zr (4 at 2.67, 2 at 2.71 and 2 at 2.87 Å) and 1 Fe at 2.78 Å", "Pd": "10 Zr (2 at 2.79 and 8 at 3.03 Å)"}, "lowest_mixture_of_other_formulas": [{"formula": "ZrFe2", "space_group": "Fd-3m", "share_of_atoms": 0.375, "formation_energy_eV_per_atom": -0.199, "structure_is_from": "the Materials Project"}, {"formula": "Zr2Pd", "space_group": "I4/mmm", "share_of_atoms": 0.375, "formation_energy_eV_per_atom": -0.49, "structure_is_from": "the Materials Project"}, {"formula": "Zr", "share_of_atoms": 0.25}], "energy_above_that_mixture_meV_per_atom": 106}, "structure": {"cell": {"a": 7.366, "c": 11.156}, "sites": [["Zr", "4c", 0, 0, 0], ["Zr", "16l", 0.156, 0.656, 0.143], ["Fe", "8h", 0.3665, 0.8665, 0], ["Pd", "4a", 0, 0, 0.25]], "relaxed_in": "r²SCAN", "before_relaxation": {"source": "a calculated one from the Alexandria database", "space_group": "I4/mcm", "cell": {"a": 7.219, "c": 11.566}, "sites": [["Zr", "4c", 0, 0, 0], ["Zr", "16l", 0.1573, 0.6573, 0.1402], ["Fe", "8h", 0.3647, 0.8647, 0], ["Pd", "4a", 0, 0, 0.25]]}}, "run_times": {"relaxation_and_ground_state": ["The learned potential PET-OMat, first guess at the structure, which DFT may not use (16 atoms): 7 s on 4 vCPUs (Intel Xeon).", "r²SCAN single point, 4 runs (16 atoms): from 20 s (32 k-points, spin-polarised) to 48 s (128 k-points, spin-polarised, light settings) on 4 vCPUs (Intel Xeon), summing to 1.9 min.", "r²SCAN single point, 15 runs (spin-polarised): from 16 s (16 atoms, 5×5×5 k-mesh, light settings) to 91 s (32 atoms, 64 k-points, light settings) on 16 vCPUs, summing to 12 min.", "r²SCAN relaxation, 3 runs: from 18 s (16 atoms, 5×5×5 k-mesh, 5 steps) to 90 s (32 atoms, 64 k-points, spin-polarised, 5 steps) on 16 vCPUs (Intel Xeon), summing to 2.3 min.", "r²SCAN single point, 2 runs (16 atoms, spin-polarised, light settings): 61 s (128 k-points) and 68 s (5×5×5 k-mesh) on 4 vCPUs (Intel Xeon).", "r²SCAN single point with band energies (32 atoms, 150 k-points, bands at 63 k-points, spin-polarised): 2.3 min on 16 vCPUs (Intel Xeon).", "Together these used 4.6 vCPU-hours."]}}